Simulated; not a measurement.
{"fragment": "Ta(cyclo[CCHCHCHCH])(CO)4", "formula": "TaC9H4O4", "face": "TaSi₂(10-12)", "about": "Part of a network of reactions for the thermal atomic layer deposition of TaSi2 on itself. The slab was cut from the crystal at rev-vdW-DF2's lattice (a = 4.800, c = 6.586 Å), and is 7.6 Å thick, with its lowest 52% of atoms held and Si outermost. In rev-vdW-DF2 it had the lowest surface energy of 24 endings of 6 low-index faces that aren't polar, each in its smallest cell, at chemical potentials midway between those of the film's equilibria with its two neighbouring solids. In rev-vdW-DF2's tests of this slab with Cl, CO and an adatom, a finer k-mesh than the energies' moved an energy of adsorption by up to 0.009 eV (0.6%), a wider cell (where the site was the same) by 0.01 eV (0.7%), and more held layers by 0.06 eV (3.8%), where the percentages are of those energies' mean size.", "method": "Plane-wave PAW DFT. rev-vdW-DF2 made the structures and vibrations, from starts that learned potentials proposed, and r²SCAN+rVV10, optB88-vdW and RPBE are single points on those structures. optB88-vdW is close kin to rev-vdW-DF2, so their agreement shows little, and RPBE has no dispersion, so it binds large fragments too weakly. A star marks what is adsorbed. Each fragment is alone in its cell on a clean face, where a film that grows is crowded and rough. Energies are electronic, with no zero-point energy unless they say so. The slab is Ta36Si80, with its lowest 60 atoms held, in a cell of 2.04 nm² by 25 Å, with a dipole correction. Its k-mesh is 2×2 shifted for structures and 2×2 shifted for energies, which are extrapolated from a Gaussian smearing of 0.2 eV. Each energy had a search for lower electronic states. rev-vdW-DF2's also tested for a magnet, and the other methods have spin only where it found one. Free molecules and solids were relaxed in rev-vdW-DF2 too, in cells and meshes of their own, and each method has one cutoff for them and the slab. Atoms count as bonded within 1.22 times the sum of their covalent radii plus 0.1 Å, and hollows of different stacking aren't told apart. Wavenumbers are with the slab held still, so by the reduced mass the stretch of a bond to one of its atoms is too low, by up to about half where that atom is much the lighter.", "search": "The learned potential PET-MAD relaxed 112 starts, which were made by docking it at random sites. It then tried 96 changes to the lowest. Another learned potential relaxed 144 more starts. DFT relaxed 5 of the proposed structures. Its state came from none of those searches' starts, but from a second search or a saddle's descent.", "known_errors": ["Against 9 binding energies of H, O and small molecules on Ru, Rh and Ir, derived from measurements, the mean absolute error was 0.33 eV (29% of the mean size) in rev-vdW-DF2, 0.49 (43%) in r²SCAN+rVV10, 0.33 (29%) in optB88-vdW and 0.29 (25%) in RPBE. In rev-vdW-DF2, all of them were too strong. RPBE's error is mostly that of NH₃ and two alkanes, which it binds too weakly or not at all. In rev-vdW-DF2, 7 differences between them of over 0.2 eV (0.61 on average) were 25% off, and 100% had the right sign. So rev-vdW-DF2 missed our pass mark (0.2 eV and 25%, with differences under 50% off and 85% right in sign). Trends between faces are barely tested. No measured case had a halogen, a precursor or a large ligand, or was on Mo or a compound.", "In all 26 whole reactions that were checked against tabulated enthalpies (of metal halides, carbonyls and RuO₄), all four methods put the way from the gaseous precursor to the film too far uphill, by a mean 1.6 to 1.9 eV a molecule (47% to 57% of the mean size). Their spread doesn't show this error, and how it's shared among the steps is unknown.", "A random 75 early fragments were searched again, about three times as hard and from another seed. In rev-vdW-DF2 that found a state over 0.1 eV lower (3% of a mean formation energy) in 6 of them, by at most 0.8 eV. The larger ones among them had had about 50 to 65 starts on PET-MAD, where later ones have 112."], "first_starts_that_became_something_else_on_PET-MAD": {"Ta(cyclo[C(CO)CHCHCHCH])(CO)3*": 57, "Ta(cyclo[C(CO)CHCHCHCH])C(CO)2* + O*": 5, "Ta(cyclo[CCHCHCHCH])(OCCO)(CO)2*": 3, "TaO(cyclo[CCHCHCHCH])C(CO)2* + CO*": 2, "others": 7}, "formation_energy_eV": {"reaction": "Ta(solid) + 9 CH4(g) + 4 H2O(g) → Ta(cyclo[CCHCHCHCH])(CO)4* + 20 H2(g)", "rev-vdW-DF2": 11.61, "r²SCAN+rVV10": 13.27, "optB88-vdW": 11.17, "RPBE": 15.14, "range": "3.97 eV, 31% of their mean size (2.10 eV without RPBE)", "signs": "agree"}, "in_rev-vdW-DF2": {"bonded": "Ta to 1 Si and 2 Ta; C to 1 Si; C to 2 Si and 1 Ta; O to 1 Si; C to 1 Si and 1 Ta; O to 2 Ta", "bonds_to_the_slab_Å": {"Ta1–Si(s)": [2.82], "Ta1–Ta(s)": [3.1, 3.36], "C2–Si(s)": [1.88], "C11–Si(s)": [1.99, 2.34], "C11–Ta(s)": [2.21], "O12–Si(s)": [1.71], "C15–Si(s)": [1.92], "C15–Ta(s)": [2.24], "O16–Ta(s)": [2.14, 2.19]}, "own_bonds_Å": {"Ta1–C2": 2.43, "Ta1–C3": 2.4, "C2–C3": 1.44, "Ta1–C5": 2.42, "C3–C5": 1.42, "Ta1–C7": 2.47, "C5–C7": 1.42, "Ta1–C9": 2.47, "C2–C9": 1.45, "C7–C9": 1.41, "Ta1–C11": 2.16, "C11–O12": 1.37, "Ta1–C13": 2.07, "C13–O14": 1.15, "Ta1–C15": 2.35, "C15–O16": 1.37, "Ta1–C17": 2.09, "C17–O18": 1.15}, "bader_charge_e": -3.43, "bader_charges_e": {"Ta1": 1.72, "C2": -0.81, "C3": -0.15, "C5": -0.14, "C7": -0.12, "C9": -0.17, "C11": -0.57, "O12": -1.29, "C13": 0.86, "O14": -1.09, "C15": -0.57, "O16": -1.13, "C17": 0.81, "O18": -1.09}, "work_function_eV": {"clean": 4.95, "with_it": 4.39}, "d_band_centre_of_the_bonded_atoms_when_clean_eV": 0.6, "largest_move_of_a_slab_atom_Å": 0.98, "poses_and_their_eV_above_it_on_the_structures_mesh": [["Ta to 1 Si and 2 Ta; C to 1 Si; C to 2 Si and 1 Ta; O to 1 Si; C to 1 Si and 1 Ta; O to 2 Ta", 0.0], ["Ta to 1 Si and 1 Ta; C to 1 Si; C to 1 Si and 1 Ta (×2); O to 1 Si and 1 Ta; O to 1 Si", 0.58], ["Ta to 2 Si and 2 Ta; C to 1 Si and 1 Ta; C to 1 Si; C to 2 Si and 1 Ta; O to 1 Si", 0.63], ["Ta to 3 Si and 1 Ta; C to 1 Si and 1 Ta; C to 1 Si; C to 1 Si and 2 Ta; O to 1 Ta", 0.86]], "structure_Å": "Ta1 0.00 0.00 1.84; C2 -0.71 -2.32 1.66; C3 -1.63 -1.62 2.52; H4 -2.69 -1.47 2.31; C5 -0.95 -1.22 3.70; H6 -1.39 -0.71 4.56; C7 0.39 -1.68 3.61; H8 1.17 -1.55 4.36; C9 0.55 -2.35 2.37; H10 1.45 -2.84 2.03; C11 0.72 1.78 0.85; O12 0.84 3.10 1.18; C13 -1.18 1.47 2.71; O14 -1.82 2.30 3.18; C15 -1.79 0.56 0.43; O16 -1.88 1.89 0.11; C17 1.41 0.96 3.05; O18 2.14 1.57 3.70; Ta(s) -0.20 1.10 -1.05; Ta(s) 1.25 -1.72 -0.76; Si(s) 2.21 0.62 0.21; Si(s) -1.20 -3.04 0.00; Si(s) 0.79 3.75 -0.41; Si(s) -3.41 -0.34 -0.05; Ta(s) -3.15 2.29 -1.57"}, "notes_on_the_results": {"doubts": ["It moves an atom of the slab by 0.98 Å, so it doesn't simply lie on the face as that was cut."]}, "run_times": ["a search for a fragment's poses with the learned potential PET-MAD (134 atoms): 2,298 s on 16 vCPUs (Intel Xeon).", "relaxations with a learned potential, and not DFT (134 atoms): 39 s on one shared H100.", "rev-vdW-DF2 relaxation of a slab, 6 runs (116 to 134 atoms): 125 to 1,544 s each on 16 vCPUs (AMD EPYC, Intel Xeon).", "rev-vdW-DF2 single point on a slab, with a search for lower electronic states, 3 runs (116 to 134 atoms): 76 to 375 s each on 16 vCPUs (AMD EPYC).", "r²SCAN+rVV10 single point on a slab, with a search for lower electronic states, 2 runs (116 to 134 atoms): 222 to 307 s each on 16 vCPUs (AMD EPYC).", "optB88-vdW single point on a slab, with a search for lower electronic states, 2 runs (116 to 134 atoms): 67 to 107 s each on 16 vCPUs (AMD EPYC).", "RPBE single point on a slab, with a search for lower electronic states, 2 runs (116 to 134 atoms): 66 to 118 s each on 16 vCPUs (AMD EPYC, Intel Xeon).", "rev-vdW-DF2 force constants of an adsorbate by finite differences in the DFT code, 3 runs (134 atoms): 1,850 to 4,891 s each on 16 vCPUs (AMD EPYC, Intel Xeon)."]}